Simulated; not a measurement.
{"formula": "Zr2AuGa", "space_group": "P4/mmm", "property": "Mössbauer parameters", "of": {"nucleus": "197Au"}, "method": {"name": "r²SCAN", "program": "dft", "known_error": "Those of linear gold(I) were 11 to 38% too small, and those of square-planar gold(III) up to 1.9 mm/s off, most of all where the measured one is near zero."}, "notes": ["Spin–orbit coupling is left out, which can move the gradients at and beside Au. In our tests it moved some heavy elements' by next to nothing, and Bi's in Bi₂Se₃ by over half.", "The line was fitted to shifts from −1.47 to +2.45 mm/s, so one outside that range may be further off."], "values": {"sites": {"Au": {"isomer_shift_mm_per_s": null, "quadrupole_splitting_mm_per_s": -1.45, "Vzz_1e21_V_per_m2": -13.7, "asymmetry": 0, "Vzz_axis": "along c"}}}, "structure": {"cell": {"a": 3.075, "c": 8.037}, "sites": [["Zr", "2g", 0, 0, 0.2557], ["Au", "1c", 0.5, 0.5, 0], ["Ga", "1d", 0.5, 0.5, 0.5]], "relaxed_in": "r²SCAN", "starting_structure": "a calculated one from the Alexandria database"}, "ground_state": {"method": "r²SCAN", "program": "dft", "energy_above_hull_meV_per_atom": 85, "magnetic_order": "none"}, "notes_on_the_results": {"notes": ["The parameters are for atoms at rest. Velocities are for the γ ray of 77.3 keV. The splitting has the sign of eQVzz, for the ground level's tabulated quadrupole moment Q of +547 mb (Stone, IAEA, INDC(NDS)-0833, 2021).", "At Au the isomer shift comes out as +4.72 mm/s.", "By Löwdin's projections in the DFT code, Au's d orbitals hold 9.56 electrons, and dxy + dx²−y² − (dxz + dyz)/2 − dz² is +0.04, with z along the axis of Vzz. These counts move charge from anions to cations, so they compare only between sites with like neighbours, and to about 0.03 electron. A positive imbalance makes Vzz more positive, but uneven p orbitals, which aren't counted, often outweigh it.", "The isomer shift is against a source in Pt, from the density at the nucleus by a straight line that is fitted to the measured shifts of 12 sites. It misses those by nearly a fifth of their range, so the shift isn't given as a value."]}, "run_times": {"this_property": ["r²SCAN single point with electric field gradients (4 atoms, 12,960 k-points): 2.5 min on 4 vCPUs (Intel Xeon).", "r²SCAN single point with electric field gradients on a coarser k-mesh as a check (4 atoms, 5,054 k-points): 48 s on 4 vCPUs (Intel Xeon).", "r²SCAN single point (4 atoms, 2,700 k-points): 19 s on 4 vCPUs (AMD EPYC).", "Together these used 14 vCPU-minutes."]}}